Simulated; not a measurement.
{"formula": "BaIr4S8", "space_group": "C2/m", "property": "elastic stiffness", "method": {"name": "r²SCAN, from the stresses under strains of about 1% with the atoms relaxed, at 0 K", "program": "dft", "known_error": "In our tests of r²SCAN on semiconductors and insulators without moments, the bulk modulus was typically 6% from the measured one (167 crystals), and the shear modulus 4%, mostly too high (57)."}, "notes": ["The constants are the independent ones, in Voigt's notation, with x along a and y in the plane of a and b.", "The first three moduli are a polycrystal's, as Hill's means of Reuss's and Voigt's bounds, and they give the sound speeds and the Debye temperature. The hydrostatic bulk modulus is a single crystal's, in the limit of zero pressure. The minimum conductivity is Cahill's estimate of what vibrations alone would carry in the same solid fully disordered, at high temperature, and isn't the crystal's.", "An elastically stable crystal can still have unstable vibrations.", "The values leave out spin–orbit coupling.", "The remaining notes are on the crystal's structure and ground state.", "The gap in r²SCAN is typically 20 to 30% too narrow, by our tests."], "structure": {"cell": {"a": 15.326, "b": 3.638, "c": 11.002, "beta": 128.4}, "sites": [["Ba", "2a", 0, 0, 0], ["Ir", "4i", 0.1324, 0, 0.4658], ["Ir", "4i", 0.3357, 0, 0.1819], ["S", "4i", 0.0477, 0, 0.761], ["S", "4i", 0.2954, 0, 0.9309], ["S", "4i", 0.3341, 0, 0.6493], ["S", "4i", 0.3949, 0, 0.4291]], "relaxed_in": "r²SCAN", "starting_structure": "a calculated one from the Alexandria database"}, "values": {"bulk_modulus_GPa": 118, "shear_modulus_GPa": 63.2, "young_modulus_GPa": 161, "poisson_ratio": 0.27, "elastically_stable": true, "elastic_constants_GPa": {"C11": 168, "C12": 83.0, "C13": 79.7, "C22": 243, "C23": 66.1, "C33": 203, "C44": 59.0, "C55": 71.3, "C66": 65.3, "C15": 7.3, "C25": 10.5, "C35": -4.7, "C46": 12.7}, "density_g_per_cm3": 8.03, "hydrostatic_bulk_modulus_GPa": 117, "bulk_modulus_bounds_GPa": [117, 119], "shear_modulus_bounds_GPa": [61.5, 64.8], "universal_anisotropy_index": 0.29, "bulk_over_shear_modulus": 1.87, "young_moduli_along_x_y_z_GPa": [121, 197, 161], "linear_compressibilities_along_x_y_z_per_TPa": [3.59, 2.14, 2.8], "longitudinal_sound_speed_km_per_s": 5.02, "transverse_sound_speed_km_per_s": 2.8, "mean_sound_speed_km_per_s": 3.12, "debye_temperature_K": 351, "minimum_lattice_thermal_conductivity_W_per_m_K": 0.85}, "ground_state": {"method": "r²SCAN", "program": "dft", "energy_above_hull_meV_per_atom": 0, "magnetic_order": "none"}, "run_times": {"this_property": ["r²SCAN relaxation in a fixed cell for the elastic constants, 9 runs (13 atoms, 81 k-points): from 9 s to 33 s (both of those: 6 steps) on 16 vCPUs (AMD EPYC), summing to 2.4 min."]}}